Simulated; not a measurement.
{"formula": "CaIrZnSi2", "space_group": "I-4m2", "property": "electric field gradients and quadrupole couplings", "method": {"name": "r²SCAN", "program": "dft", "known_error": "These runs use's own PAW data, which differ from the ground state's."}, "notes": ["The gradients are for atoms at rest. Vzz is the tensor's principal value of largest size. A coupling is the size of eQVzz/h, for the isotope's tabulated quadrupole moment Q (Stone, IAEA, INDC(NDS)-0833, 2021).", "Spin–orbit coupling is left out, which can move the gradients at and beside Ir. In our tests it moved some heavy elements' by next to nothing, and Bi's in Bi₂Se₃ by over half."], "caution": "Some of these results are doubtful; see the notes after them.", "structure": {"cell": {"a": 4.06, "c": 10.222}, "sites": [["Ca", "2a", 0, 0, 0], ["Ir", "2c", 0, 0.5, 0.25], ["Zn", "2d", 0, 0.5, 0.75], ["Si", "4e", 0, 0, 0.3824]], "relaxed_in": "r²SCAN", "starting_structure": "a calculated one from the Open Quantum Materials Database"}, "values": {"sites": {"Ca": {"Vzz_1e21_V_per_m2": -0.48, "asymmetry": 0.0, "isotope": "43Ca", "quadrupole_coupling_size_MHz": 0.473, "highest_NQR_line_MHz": 0.101}, "Ir": {"Vzz_1e21_V_per_m2": -12.1, "asymmetry": 0.0, "Vzz_axis": "along c", "isotope": "191Ir", "quadrupole_coupling_size_MHz": 239, "highest_NQR_line_MHz": 119}, "Zn": {"Vzz_1e21_V_per_m2": 0.71, "asymmetry": 0.0, "isotope": "67Zn", "quadrupole_coupling_size_MHz": 2.08, "highest_NQR_line_MHz": 0.625}, "Si": {"Vzz_1e21_V_per_m2": -1.6, "asymmetry": 0.32}}}, "ground_state": {"method": "r²SCAN", "program": "dft", "energy_above_hull_meV_per_atom": 90, "magnetic_order": "none"}, "notes_on_the_results": {"notes": ["By Löwdin's projections in the DFT code, Ir's d orbitals hold 8.24 electrons, and dxy + dx²−y² − (dxz + dyz)/2 − dz² is +0.02, with z along the axis of Vzz. These counts move charge from anions to cations, so they compare only between sites with like neighbours, and to about 0.03 electron. A positive imbalance makes Vzz more positive, but uneven p orbitals, which aren't counted, often outweigh it.", "The gradient at Ir is less sure than the known error says.", "At Ca, Zn and Si, a coarser mesh of k-points may change the gradient by up to a quarter, or by 0.04 × 10²¹ V/m² where it is small."]}, "run_times": {"this_property": ["r²SCAN single point with electric field gradients (5 atoms, 4,608 k-points): 26 s on 4 vCPUs (Intel Xeon).", "r²SCAN single point with electric field gradients on a coarser k-mesh as a check (5 atoms, 2,304 k-points): 14 s on 4 vCPUs (Intel Xeon).", "r²SCAN single point (5 atoms, 1,125 k-points): 16 s on 4 vCPUs (Intel Xeon).", "Together these used 3.7 vCPU-minutes."]}}